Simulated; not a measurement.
{"formula": "AgCd2GaSe4", "space_group": "Cm", "property": "effective masses", "method": {"name": "r²SCAN+rVV10 without spin–orbit coupling or phonons, as the bare bands' conductivity masses, averaged over each edge's carriers at 300 K", "program": "The DFT code and BoltzTraP2 26.3.1"}, "notes": ["A carrier's mass is the harmonic mean over directions.", "The distance to the next band is the least at one k-point, among the states within 0.1 eV of the edge.", "The remaining notes are on the crystal's structure and ground state.", "r²SCAN+rVV10 puts Cu's and Ag's filled d levels too high, so such a compound's gap is typically 0.6 to 1.1 eV too narrow, and can close."], "caution": "Some of these results are doubtful; see the notes after them.", "structure": {"cell": {"a": 15.322, "b": 4.169, "c": 7.362, "beta": 115.85}, "sites": [["Ag", "2a", 0, 0, 0], ["Cd", "2a", 0.2301, 0, 0.8917], ["Cd", "2a", 0.7533, 0, 0.4414], ["Ga", "2a", 0.4923, 0, 0.4619], ["Se", "2a", 0.0377, 0, 0.6782], ["Se", "2a", 0.3154, 0, 0.3036], ["Se", "2a", 0.5635, 0, 0.2344], ["Se", "2a", 0.8103, 0, 0.8243]], "relaxed_in": "r²SCAN+rVV10", "starting_structure": "a calculated one from the Materials Project"}, "values": {"electron_mass_mₑ": 0.084, "electron_masses_by_direction_mₑ": {"along b": 0.05, "at 9° from c": 0.12, "at 9° from the normal to the bc plane": 0.14}, "electron_density_of_states_mass_mₑ": 0.08, "effective_density_of_conduction_states_at_300_K_per_cm3": 5.7e+17, "conduction_bottom_at": "Γ", "distance_to_the_next_conduction_band_eV": 1.31, "hole_mass_mₑ": 0.5, "hole_masses_by_direction_mₑ": {"along b": 0.19, "along c": 1.8, "normal to the bc plane": 10}, "hole_density_of_states_mass_mₑ": 1.3, "effective_density_of_valence_states_at_300_K_per_cm3": 3.6e+19, "valence_top_at": "Γ", "distance_to_the_next_valence_band_eV": 0.27}, "ground_state": {"method": "r²SCAN+rVV10", "program": "dft", "energy_above_hull_meV_per_atom": 50, "magnetic_order": "none"}, "notes_on_the_results": {"notes": ["The gap of these bands, 0.12 eV, is well under HSE06's with spin–orbit coupling, 0.64, so a light band's mass is probably too light.", "The remaining notes are on the crystal's structure and ground state.", "Another structure of this formula, one from Alexandria in space group I-42m, lies 48 meV per atom below the crystal."], "on_the_method": {"known_error": "These bands' gap is far from HSE06's, which our tests don't cover, and a light band's mass can then be off by a factor of two or more."}}, "run_times": {"this_property": ["r²SCAN+rVV10 single point with band energies, 6 runs (8 atoms, 120 k-points): from 10 s (bands at 72 k-points) to 21 s (bands at 320 k-points) on 16 vCPUs (AMD EPYC), summing to 90 s.", "BoltzTraP2, band interpolation and Boltzmann transport (8 atoms, 3 bands, 553 irreducible k-points): 28 s on 4 vCPUs (Intel Xeon).", "Together these used 26 vCPU-minutes."]}}